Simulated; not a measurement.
{"formula": "La8CoRh2Au", "space_group": "P2/m", "property": "electric field gradients and quadrupole couplings", "method": {"name": "r²SCAN", "program": "dft", "known_error": "These runs use's own PAW data, which differ from the ground state's."}, "notes": ["The gradients are for atoms at rest. Vzz is the tensor's principal value of largest size. A coupling is the size of eQVzz/h, for the isotope's tabulated quadrupole moment Q (Stone, IAEA, INDC(NDS)-0833, 2021). A site's number counts its element's sites in the structure's order.", "Spin–orbit coupling is left out, which can move the gradients at and beside Au. In our tests it moved some heavy elements' by next to nothing, and Bi's in Bi₂Se₃ by over half.", "The remaining notes are on the crystal's structure and ground state.", "r²SCAN puts the magnetic metals Cr, Fe and Co too low in energy beside many of their compounds, so one that has been made can seem unstable, most of all where that element is among its competing phases."], "caution": "Some of these results are doubtful; see the notes after them.", "structure": {"cell": {"a": 6.18, "b": 8.87, "c": 6.95, "beta": 93.14}, "sites": [["La", "2m", 0.3821, 0, 0.7407], ["La", "2n", 0.4042, 0.5, 0.7349], ["La", "4o", 0.1015, 0.2245, 0.2473], ["Co", "1a", 0, 0, 0], ["Rh", "2l", 0.5, 0.2509, 0.5], ["Au", "1b", 0, 0.5, 0]], "relaxed_in": "r²SCAN", "starting_structure": "a calculated one from the Alexandria database"}, "values": {"sites": {"La1": {"Vzz_1e21_V_per_m2": 9.02, "asymmetry": 0.14, "isotope": "139La", "quadrupole_coupling_size_MHz": 44.9, "highest_NQR_line_MHz": 9.61}, "La2": {"Vzz_1e21_V_per_m2": 8.74, "asymmetry": 0.26, "isotope": "139La", "quadrupole_coupling_size_MHz": 43.6, "highest_NQR_line_MHz": 9.27}, "La3": {"Vzz_1e21_V_per_m2": -6.83, "asymmetry": 0.63, "isotope": "139La", "quadrupole_coupling_size_MHz": 34.0, "highest_NQR_line_MHz": 6.99}, "Co": {"Vzz_1e21_V_per_m2": -9.39, "asymmetry": 0.23, "isotope": "59Co", "quadrupole_coupling_size_MHz": 95.4, "highest_NQR_line_MHz": 20.3}, "Rh": {"Vzz_1e21_V_per_m2": -11.1, "asymmetry": 0.87}, "Au": {"Vzz_1e21_V_per_m2": -24.2, "asymmetry": 0.91, "Vzz_axis": "along a", "isotope": "197Au", "quadrupole_coupling_size_MHz": 320, "highest_NQR_line_MHz": 181}}}, "ground_state": {"method": "r²SCAN", "program": "dft", "energy_above_hull_meV_per_atom": 84, "magnetic_order": "none"}, "notes_on_the_results": {"notes": ["By Löwdin's projections in the DFT code, Au's d orbitals hold 9.53 electrons, and dxy + dx²−y² − (dxz + dyz)/2 − dz² is −0.03, with z along the axis of Vzz. These counts move charge from anions to cations, so they compare only between sites with like neighbours, and to about 0.03 electron. A positive imbalance makes Vzz more positive, but uneven p orbitals, which aren't counted, often outweigh it.", "The gradient at Au is less sure than the known error says. Those of linear gold(I) were 11 to 38% too small, and those of square-planar gold(III) up to 1.9 mm/s off, most of all where the measured one is near zero.", "At La1, La2, La3, Co and Rh, a coarser mesh of k-points may change the gradient by up to a quarter, or by 0.04 × 10²¹ V/m² where it is small.", "Where the asymmetry is near 1, Vzz's sign and axis say little."]}, "run_times": {"this_property": ["r²SCAN single point with electric field gradients (12 atoms, 540 k-points): 53 s on 16 vCPUs (Intel Xeon).", "r²SCAN single point with electric field gradients on a coarser k-mesh as a check (12 atoms, 224 k-points): 2.5 min on 4 vCPUs (Intel Xeon).", "r²SCAN single point (12 atoms, 224 k-points): 32 s on 16 vCPUs (AMD EPYC).", "Together these used 33 vCPU-minutes."]}}